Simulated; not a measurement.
{"material": "amorphous B₆₀Si₄₀ oxide", "nominal_atomic_percent": {"B": 22.22, "O": 62.96, "Si": 14.81}, "how_its_cells_were_made": "The learned potential PET-MAD-S 1.6 cooled 6 melts of about 99 atoms (starting temperature 4100 to 4500 K) at 110 to 120 K/ps, with its pressure corrected to DFT's, to 45% of their starting temperature, and then to 300 K in a few ps. VASP, in r²SCAN+rVV10 without spin, then relaxed each glass's atoms and volume at 0 K. Springs kept the hot anions from pairing. So fast a quench leaves more disorder than a real glass has, and the composition may really crystallise or unmix.", "caution": "Some of these results are doubtful; see the notes after them.", "cells": 6, "density": {"method": "The volume that VASP's r²SCAN+rVV10 gave after the learned potential's quench.", "known_error": "It was 4% from the measured density (root mean square) in 45 oxide glasses and dense films.", "g_per_cm3": 2.01}, "thermal_conductivity": {"method": "Calculated by the harmonic theory of Allen and Feldman, in r²SCAN+rVV10 without spin, by our plane-wave PAW DFT code. That relaxed each cell's atoms again at its volume, to 0.003 eV/Å, and found its force constants by perturbation theory, at 500 eV and Γ. They were interpolated to 4×4×4 wavevectors, with the long-ranged forces of the Born charges. A mode's diffusivity sums its couplings to the others by the heat flux, and we gave that sum's delta function a Gaussian's standard deviation of 1.8 to 1.9 meV, which is four spacings of the lower half of the modes. The modes have Bose–Einstein statistics, and the structure is frozen at every temperature. Anharmonicity, the long free paths of sound waves, any electrons' heat and a film's interfaces are left out.", "known_error": "It usually reads low, and it failed its check on films. For about 55 bulk oxide glasses at room temperature, it gave a median 0.8 of the measured value, and 0.65 to 1.1 for eight in ten. About a quarter of those were measured as diffusivities, which we multiplied by our own heat capacities. For 19 oxide and nitride films the median was 0.8 too, but that range was 0.5 to 1.6, and it predicted the changes between one laboratory's films no better than assuming none. In–Zn and In–Ga–Zn oxides read 0.45 to 0.75, and no oxide of Hf or Zr could be checked. Other temperatures are nearly unchecked, and the cold values can be much lower still, as Si₃N₄'s was at 100 K.", "numerical_tests": "In tests on three to fourteen oxide cells each, other k-points, a higher cutoff or HSE06 moved the value at 300 K by under 2%. Twice the atoms moved Al₂O₃'s by 2%, and SiO₂'s by −1 ± 8%. VASP's force constants, with our own sum, agreed within 3% in two cells.", "cautions": ["Some of these results are doubtful; see the notes after them."], "at_300_k_w_per_m_k": 0.679, "its_standard_error_over_the_cells": 0.02, "by_cell_at_300_k_w_per_m_k": {"1": 0.62, "2": 0.775, "3": 0.678, "4": 0.659, "5": 0.665, "6": 0.675}, "thermal_diffusivity_at_300_k_mm2_per_s": 0.416, "by_temperature_w_per_m_k": {"100 K": 0.344, "150 K": 0.462, "200 K": 0.552, "250 K": 0.622, "300 K": 0.679, "400 K": 0.765, "500 K": 0.825, "600 K": 0.868}, "notes_on_the_results": {"cautions": ["In cells 2, 3, 4 and 6, some interpolated modes away from Γ are imaginary, and are left out."]}}, "minimum_thermal_conductivity": {"method": "Cahill and Pohl's formula, for comparison, with the speeds of sound from Voigt's averages of VASP's r²SCAN+rVV10 elastic constants. For those a learned potential proposed how the ions follow a strain.", "known_error": "For about 75 oxides and nitrides, the value at 300 K was a median 1.0 times the measured one, and 0.7 to 1.6 for eight in ten. Such cells' Young's moduli average about a fifth under the measured ones, so the speeds are probably a tenth low.", "longitudinal_and_transverse_speeds_km_per_s": [4.48, 2.52], "at_300_k_w_per_m_k": 0.85, "at_high_temperature_w_per_m_k": 0.92}, "thermodynamics": {"method": "Our harmonic sums over the same r²SCAN+rVV10 modes of our DFT code, at constant volume.", "known_error": "They weren't checked against measurements. They leave out anharmonicity, expansion, the glass transition and the configurational entropy.", "heat_capacity_j_per_g_k": {"100 K": 0.311, "150 K": 0.46, "200 K": 0.592, "250 K": 0.708, "300 K": 0.81, "400 K": 0.975, "500 K": 1.1, "600 K": 1.19}, "vibrational_entropy_at_300_k_j_per_k_and_mole_of_atoms": 13.9, "zero_point_energy_mev_per_atom": 119.0}, "vibrations": {"method": "Our sums over the same harmonic r²SCAN+rVV10 modes and Allen–Feldman diffusivities of our DFT code, with the cells pooled. A participation ratio is 1 where all atoms share a mode's energy equally.", "known_error": "They weren't checked against measurements. In four cells of various glasses, VASP's wavenumbers agreed within about 5 cm⁻¹ (root mean square). So small a cell describes the lowest band poorly, and overstates a localised mode's participation ratio.", "columns": ["per cent of the modes", "their mean diffusivity in mm²/s", "per cent of the conductivity at 300 K", "their mean participation ratio at Γ", "per cent of the infrared intensity at Γ, by the Born charges of every cell"], "by_wavenumber_per_cm": {"0 to 100": [8.3, 0.673, 24.6, 0.41, 0.0], "100 to 200": [10.6, 0.519, 23.4, 0.39, 0.1], "200 to 300": [8.8, 0.43, 14.9, 0.38, 0.3], "300 to 400": [9.3, 0.419, 13.7, 0.43, 1.9], "400 to 500": [8.6, 0.319, 8.5, 0.4, 3.7], "500 to 600": [6.6, 0.245, 4.2, 0.36, 2.8], "600 to 700": [9.0, 0.234, 4.3, 0.24, 4.1], "700 to 800": [5.5, 0.301, 2.8, 0.31, 2.5], "800 to 900": [4.0, 0.2, 1.1, 0.26, 2.8], "900 to 1000": [5.0, 0.152, 0.8, 0.22, 6.6], "1000 to 1100": [4.0, 0.14, 0.4, 0.14, 10.5], "1100 to 1200": [5.2, 0.151, 0.4, 0.17, 12.7], "1200 to 1300": [3.1, 0.117, 0.1, 0.12, 13.3], "1300 to 1400": [5.8, 0.283, 0.5, 0.18, 27.0], "1400 to 1500": [4.8, 0.378, 0.4, 0.2, 9.4], "1500 to 1600": [1.2, 0.241, 0.0, 0.14, 1.5], "1600 to 1700": [0.1, 0.055, 0.0, 0.02, 0.2], "2000 to 2100": [0.2, 0.005, 0.0, 0.02, 0.4]}}, "dielectric_response": {"method": "Perturbation theory in r²SCAN+rVV10 by our DFT code, on a shifted 2×2×2 mesh, with the ions' part from the harmonic modes at Γ. One soft mode can dominate that part in a cell, so these are medians over every cell.", "known_error": "These weren't themselves checked against measurements. In 356 oxide cells both constants were a median 2% above those of a method in VASP, whose static constant erred by about 25% against measured oxides. That one was 1.6 to 1.8 times too high for five of nine films with much La or Zr, and only 0.4 to 0.6 of the four highest measured constants, those of Nb₂O₅, SrTa₂O₆, LaLuO₃ and a bismuth borate.", "electronic_dielectric_constant": 2.13, "static_dielectric_constant": 3.51, "mean_born_charges_e": {"B": 2.22, "O": -1.55, "Si": 3.25}}, "notes_on_the_results": {"caution": ["In these cells, as last relaxed in r²SCAN+rVV10 by our DFT code, boron has only two neighbours within 2 Å at 3 of 132 sites. The learned potential's fast quench often leaves such atoms, which a real glass needn't have. In r²SCAN+rVV10, cells with them typically have a harmonic mode at 1,800 to 2,100 cm⁻¹, which cells without them lack."]}, "run_times": ["r²SCAN+rVV10 relaxation, perturbation theory with a field and Allen–Feldman sums in our DFT code, 6 runs (97 to 100 atoms): 346 to 450 s each on 16 vCPUs (AMD EPYC)."]}